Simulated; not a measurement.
{"formula": "LaCu6Ge2", "space_group": "P4/mmm", "property": "relaxed structure and formation energy", "method": {"name": "r²SCAN", "program": "dft", "known_error": "On alloys and other crystals with few anions or none in our tests, it missed measured formation enthalpies by 0.05 eV per atom and volumes by 1.5% on average. Its competing phases and elements may have used any of our builds. Put on one zero, their energies agreed within 0.13 meV per atom in nine of ten, but about one magnetic run in fifty ended in another state."}, "notes": ["A learned potential took the relaxation's first steps, and DFT finished it. No distortion of lower symmetry was looked for, except any that an order of spins or orbitals brings, so the crystal may be unstable against one.", "The hull is built from a list of measured and predicted phases of these elements, in the same method. Most of those were relaxed by a learned potential and then loosely by DFT, which in a few left the potential's cell as it was.", "In our tests the cohesive energies of 22 transition metals missed by 0.4 eV per atom on average, and a compound carries its elements' errors in proportion.", "The states at the Fermi level are averaged over about 0.1 eV.", "A label such as Cu1 counts that element's sites, in the structure's order.", "The formation energy is relative to double hcp La, fcc Cu and diamond Ge.", "Our list of phases has no other structure of this formula, so none was compared."], "structure": {"cell": {"a": 4.175, "c": 7.874}, "sites": [["La", "1a", 0, 0, 0], ["Cu", "1b", 0, 0, 0.5], ["Cu", "1d", 0.5, 0.5, 0.5], ["Cu", "4i", 0, 0.5, 0.3265], ["Ge", "2h", 0.5, 0.5, 0.1651]], "relaxed_in": "r²SCAN", "before_relaxation": {"source": "a calculated one from the Alexandria database", "space_group": "P4/mmm", "cell": {"a": 4.212, "c": 7.939}, "sites": [["La", "1a", 0, 0, 0], ["Cu", "1b", 0, 0, 0.5], ["Cu", "1d", 0.5, 0.5, 0.5], ["Cu", "4i", 0, 0.5, 0.3237], ["Ge", "2h", 0.5, 0.5, 0.1627]]}}, "values": {"formation_energy_eV_per_atom": -0.265, "energy_above_hull_meV_per_atom": 69, "cohesive_energy_eV_per_atom": 4.16, "band_gap_eV": 0.0, "states_at_fermi_level_per_eV_per_atom": 0.35, "unenhanced_sommerfeld_coefficient_mJ_per_K2_per_mol_of_atoms": 0.82, "density_g_per_cm3": 8.05, "volume_Å3_per_atom": 15.25, "magnetic_order": "none", "dimensions_of_bonding": 3, "is_polar": false, "nearest_neighbours_Å": {"Cu–Ge": 2.44, "Cu–Cu": 2.49, "La–Ge": 3.23}, "neighbours": {"La": "8 Ge at 3.23 Å and 8 Cu at 3.31 Å", "Cu1": "12 Cu (8 at 2.49 and 4 at 2.95 Å)", "Cu2": "12 Cu (8 at 2.49 and 4 at 2.95 Å) and 2 Ge at 2.64 Å", "Cu3": "2 Ge at 2.44 Å, 9 Cu (4 at 2.49, 1 at 2.73 and 4 at 2.95 Å) and 2 La at 3.31 Å", "Ge": "5 Cu (4 at 2.44 and 1 at 2.64 Å), 1 Ge at 2.60 Å and 4 La at 3.23 Å"}, "lowest_mixture_of_other_formulas": [{"formula": "LaCu2Ge2", "space_group": "I4/mmm", "share_of_atoms": 0.556, "formation_energy_eV_per_atom": -0.601, "structure_is_from": "the Materials Project"}, {"formula": "Cu", "share_of_atoms": 0.444}], "energy_above_that_mixture_meV_per_atom": 69}, "notes_on_the_results": {"notes": ["No lower state came from starting with parallel spins."]}, "run_times": {"relaxation_and_ground_state": ["The learned potential PET-MAD, first guess at the structure, which DFT may not use (9 atoms): 12 s on 4 vCPUs (AMD EPYC).", "r²SCAN single point, 5 runs (9 atoms): from 8 s (216 k-points, light settings) to 16 s (216 k-points, spin-polarised, light settings) on 4 vCPUs (AMD EPYC), summing to 64 s.", "r²SCAN relaxation (9 atoms, 294 k-points, 5 steps): 18 s on 4 vCPUs (AMD EPYC).", "r²SCAN relaxation (9 atoms, 648 k-points, 4 steps): 13 s on 16 vCPUs (AMD EPYC).", "r²SCAN single point with band energies (9 atoms, 384 k-points, bands at 165 k-points): 9 s on 16 vCPUs (AMD EPYC).", "Together these used 12 vCPU-minutes."]}}